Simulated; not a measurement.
{"formula": "CoHC5O4", "space_group": "C2/m", "property": "refractive index and optical absorption", "method": {"name": "r²SCAN by independent particles, moved to HSE06's gap, without excitons, local fields, phonons or spin–orbit coupling", "program": "dft", "known_error": "We have no test on magnets, and in our tests on 54 other crystals with direct gaps over 1.2 eV, it missed the refractive index measured below the gap by 3% on average."}, "notes": ["The onsets share the error of HSE06's gap. In our tests on 44 magnetic insulators of 3d metals, HSE06 missed the measured gap, mostly an edge of absorption, by 0.7 eV on average, and was usually too wide.", "Coordinates of k are in the reciprocal axes of the conventional cell.", "The remaining notes are on the crystal's structure and ground state.", "r²SCAN can choose the wrong magnetic order, or give one to a crystal that really has none."], "caution": "Some of these results are doubtful; see the notes after them.", "structure": {"cell": {"a": 6.102, "b": 17.341, "c": 4.578, "beta": 115.74}, "sites": [["Co", "4g", 0, 0.2091, 0], ["H", "4i", 0.1867, 0, 0.4387], ["C", "4i", 0.3257, 0, 0.686], ["C", "8j", 0.0902, 0.4295, 0.1606], ["C", "8j", 0.212, 0.3592, 0.3518], ["O", "8j", 0.206, 0.1353, 0.3463], ["O", "8j", 0.2405, 0.2993, 0.2092]], "relaxed_in": "r²SCAN", "starting_structure": "a measured one from the Crystallography Open Database"}, "values": {"refractive_index_at_long_wavelengths": 1.91, "electronic_permittivity": 3.67, "refractive_index_at_589_nm": 1.99, "refractive_index_at_589_nm_by_polarisation": {"at 7° from a": 1.66, "along b": 2.11, "nearly perpendicular to the ab plane": 2.15}, "birefringence_at_long_wavelengths": 0.423, "birefringence_at_589_nm": 0.499, "abbe_number": 15, "onset_of_direct_absorption_at_1_per_μm_eV": 2.97, "onset_above_band_gap_eV": 0.05, "onset_of_direct_absorption_at_10_per_μm_eV": 3.51, "direct_absorption_at_589_nm_per_μm": 0, "efficiency_of_an_ideal_solar_cell_0.5_μm_thick_by_direct_absorption_percent": 4.8}, "ground_state": {"method": "r²SCAN", "program": "dft", "energy_above_hull_meV_per_atom": 165, "magnetic_order": "ferromagnetic", "kind_of_order_is_decided_in_this_method": false}, "notes_on_the_results": {"notes": ["Every transition is moved up by 1.78 eV, which makes the least direct gap 2.92 eV, as in HSE06. That is also its band gap.", "The transition across r²SCAN's least direct gap, at the zone-boundary point k = (0, 1, 0.5), is weak: its Kane energy 2|p|²/m is 0.15 eV, as a mean over polarisations. The first transition at that point whose mean Kane energy is 1 eV or more lies 2.76 eV higher.", "Some polarisation reaches 1 per μm at 2.92 eV, and at 3.81 eV all of them do, a spread of 0.89 eV. The first polarisation lies at 43° from c and the last at 11° from a, 84° apart.", "Up to 10 eV, the mean ε₂, smoothed, has peaks of 1.3 at 3.7 eV, 4.5 at 5.5 eV and 2.2 at 8.7 eV.", "Sunlight (AM1.5G) offers 2.3 mA/cm² above the band gap of 2.92 eV, of which a film 500 nm thick on a mirror, with no reflection at its front, absorbs 2.0. With only the radiative loss of a perfect absorber with that gap, a film's efficiency would be 4.8%. That is as uncertain as the absorption near the edge.", "The shift exceeds the gap that it corrects, so the strength of the absorption near the edge is uncertain. Where that absorption is strong, the index is uncertain too, even at long wavelengths. In a magnet one shift for all transitions is crude, and those within an ion's own shell, which colour many such crystals, are missing.", "The remaining notes are on the crystal's structure and ground state.", "The magnetic order is undecided, since the lowest states are too close to rank with confidence.", "The gap depends on the order: in r²SCAN and on the same k-points, another state, with opposed spins and no net moment, has a gap that is 0.14 eV wider.", "Without a U, the gap in r²SCAN of a compound with moments on an open d shell can be several times too narrow."]}, "run_times": {"this_property": ["HSE06 single point with band energies (22 atoms, 40 k-points, bands at 5 k-points, spin-polarised): 68 s on 16 vCPUs (AMD EPYC).", "r²SCAN single point with independent-particle optics, 2 runs (22 atoms, 192 k-points, spin-polarised): 44 s (1 k-point for the optics, 37 empty bands) and 7.5 min (64 empty bands) on 16 vCPUs (AMD EPYC).", "Together these used 2.5 vCPU-hours."]}}